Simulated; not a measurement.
{"material": "Pbam Ru₅Si₃(110) on Fm-3m Co₂MnAl(110)", "family": "joints between two conductors", "design": {"substrate": "Co2MnAl", "film": "Ru5Si3", "fit": 1}, "method": "One abrupt interface between two stoichiometric slabs in vacuum, at 0 K, with the film strained to the substrate. Indices are on the axes of each space group's standard setting. Each crystal was relaxed beforehand in r²SCAN+rVV10 in VASP. The learned potential PET-MAD ranked its faces and endings, and with D3 chose the arrangement, and but for magnetic metals and some other magnets set the film's thinning and inner displacements and each slab's far face, which DFT holds as they are. r²SCAN+rVV10 in our DFT code (PAW, 480 eV, dipole correction) relaxed up to 6 Å on each side of the interface, and the same atoms of each slab alone, for up to three pairs of endings. The values are those of the pair with the highest work of separation less the cost of its two cuts, which is the potential's less what the bare slabs gain in DFT.", "check_against_measurements": {"summary": "The works were compared with published values for 30 pairs. The 6 pairs of solid elements, whose values rest on estimated surface energies, were 0.27 J/m² off (root mean square), but the 24 of a metal on a carbide, nitride or boride, mostly measured as liquid drops and then raised by 28% (the median by which the solid metals' calculated surface energies exceed their liquids' measured surface tensions), were 1.3 J/m² too high on average, and their differences hardly beat predicting none (1.15 against 1.26 J/m²). The work functions of 41 faces, nearly all of elements, were 0.31 eV off, and 0.11 eV too low on average. Works between other compounds, and the distance, are unchecked. About a fifth of the library was added after this comparison: most of its magnets, ordered alloys and semimetals, every crystal of over 24 atoms, and those with Pr, Nd or a noble gas.", "properties": {"work of separation": {"bar": "missed, with an error in a change of 1.18 J/m², against a bar of 0.45 and 1.44 for predicting no change", "least_change_taken_as_resolved": "1.45 J/m²"}, "contact potential": {"bar": "missed, with an error in a change of 0.41 eV, against a bar of 0.30 and 0.82 for predicting no change", "least_change_taken_as_resolved": "0.45 eV"}}}, "warnings": ["r²SCAN often makes a magnetic metal's moments too large, as it may Co₂MnAl's.", "Nothing tests how far the two crystals would react in time, or whether this interface could be grown. Other faces, endings or oxygen contents can give very different values."], "substrate": {"formula": "Co2MnAl", "space_group": "Fm-3m", "lattice_lengths_A": [5.646, 5.646, 5.646], "face": "(110)", "cells_in_the_ending": 1, "outer_planes_before_relaxing": "Co₂MnAl, Co₂MnAl at 2.0 Å", "on_the_relaxed_bare_face": "each element's outermost atom lies at a depth of 0.0 Å for Co, 0.1 Å for Mn and 0.1 Å for Al", "bare_work_function_eV": 4.81}, "film": {"formula": "Ru5Si3", "space_group": "Pbam", "lattice_lengths_A": [5.232, 9.775, 4.016], "face": "(110)", "cells_in_the_ending": 1, "outer_planes_before_relaxing": "Ru₂, RuSi₂ at 0.4 Å, Ru at 0.6 Å, RuSi at 1.5 Å", "on_the_relaxed_bare_face": "each element's outermost atom lies at a depth of 0.0 Å for Ru and 0.1 Å for Si", "note": "The lattice lengths are the unstrained crystal's, and the bare levels the strained film's.", "bare_work_function_eV": 4.82}, "fit": "1 cell of Ru₅Si₃(110) on 2 of Co₂MnAl(110), with [001] along [1-10], in 45.1 Å² and 96 atoms; the film is strained by +1.8% and −0.6% in the plane and −0.3% along its normal", "values": {"work_of_separation_J_per_m2": 4.97, "shortest_distance_across_A": 2.3, "contact_potential_eV": 0.01}, "standard_errors": {"work_of_separation_J_per_m2": 0.12, "contact_potential_eV": 0.06, "shortest_distance_across_A": 0.02}, "definitions": {"work_of_separation_J_per_m2": "The energy to part the interface into two relaxed slabs, with the film still strained.", "shortest_distance_across_A": "The shortest distance between an atom of the substrate and one of the film.", "contact_potential_eV": "The film's work function less the substrate's, on the bare faces that join.", "standard_errors": "Rough allowances for tied endings, a field in a slab, charge in r²SCAN's bands or a semimetal's gap on the k-mesh. They aren't statistical, and leave out the method's own error."}, "search": ["the learned potential PET-MAD, with D3's dispersion, relaxed 30 placings of 3 pairs of endings, and has a work of separation of 4.69 J/m² for this one", "Co₂MnAl ends, before relaxing and in one cell of its face, in Co₂MnAl, Co₂MnAl at 2.0 Å", "Ru₅Si₃ ends, before relaxing and in one cell of its face, in Ru₂, RuSi₂ at 0.4 Å, Ru at 0.6 Å, RuSi at 1.5 Å", "the potential has no spin, and was given Ni in place of Co and Cr in place of Mn", "in the search, magnetic Co₂MnAl kept its bulk's structure throughout"], "other_endings": ["in the same DFT with Ru₅Si₃ ending in Ru, Ru₂Si₂ at 0.5 Å, Ru at 1.1 Å, RuSi at 1.7 Å, which ranks 0.34 J/m² behind: contact potential −0.12 eV and work of separation 4.73 J/m², with a bare work function of 4.69 eV for Ru₅Si₃ and Si–Co nearest across (its joined cell's furthest atom, of Co, moved 0.40 Å)", "in the same DFT with Ru₅Si₃ ending in RuSi, Ru at 0.7 Å, Ru₂Si₂ at 1.2 Å, Ru at 1.8 Å, which ranks 0.40 J/m² behind: contact potential +0.00 eV and work of separation 4.57 J/m², with a bare work function of 4.81 eV for Ru₅Si₃ and Si–Co nearest across (its joined cell's furthest atom, of Si, moved 0.62 Å)", "another pair of endings ties with the first, in this ranking or in the potential's alone, so its values could have come first"], "bonding": "shortest distance across 2.30 Å (Si–Co, the film's atom first); contacts within 1.17 times their covalent radii and 0.7 Å of both atoms' shortest: Si–Co 8.9 per nm² at 2.30–2.41 Å, Ru–Co 17.7 per nm² at 2.32–2.90 Å, Ru–Al 13.3 per nm² at 2.52–2.91 Å, Ru–Mn 6.7 per nm² at 2.53–2.98 Å, Si–Mn 8.9 per nm² at 2.62–2.83 Å", "magnetism": ["bulk Co₂MnAl is ferromagnetic, with 0.8 µB on Co and 2.9 µB on Mn and 4.1 µB for each formula unit, which came lowest from 10 collinear starts in VASP's r²SCAN before it was relaxed, by 54 meV for each magnetic atom; longer and non-collinear orders weren't tried, and the real crystal's may differ", "in our DFT code's spheres, which differ from VASP's, its magnetic atoms nearest the interface have 1.1 to 1.2 µB on Co and 3.0 to 3.3 µB on Mn, against 1.5 µB on Co and 3.4 µB on Mn at the bare face; inside the slab they have 0.8 µB on Co and 2.8 µB on Mn", "with spins started as in the bulk, the joined cell has 58.9 µB, and its parts 59.5"], "moments_of_the_structures_atoms_bohr_magnetons": [1.42, 1.43, 3.42, -0.11, 1.02, 1.02, 2.87, -0.11, 0.84, 0.83, 2.83, -0.1, 0.92, 0.86, 2.86, -0.1, 0.99, 0.92, 2.87, -0.1, 1.2, 1.18, 2.99, -0.07, 1.43, 1.42, 3.42, -0.11, 1.03, 1.02, 2.88, -0.11, 0.84, 0.85, 2.82, -0.1, 0.88, 0.92, 2.85, -0.1, 0.9, 0.97, 2.83, -0.09, 1.12, 1.13, 3.27, -0.06, -0.01, 0.53, 0.15, 0.0, -0.0, 0.1, -0.0, 0.26, 0.02, -0.01, 0.03, 0.01, -0.0, -0.0, 0.01, -0.0, -0.0, 0.01, 0.01, -0.0, 0.02, 0.0, 0.0, 0.02, -0.0, -0.0, -0.01, -0.0, -0.0, -0.0, 0.01, 0.02, -0.0, 0.01, -0.02, -0.0, -0.06, 0.02, -0.01, -0.02, 0.14, -0.01, 0.35, -0.05, -0.04, -0.03, 0.0, 0.35], "structure": {"cell_A": [[3.992, 0.0, 0.0], [0.0, 11.291, 0.0], [0.0, 0.0, 38.4]], "symbols": "Co Co Mn Al Co Co Mn Al Co Co Mn Al Co Co Mn Al Co Co Mn Al Co Co Mn Al Co Co Mn Al Co Co Mn Al Co Co Mn Al Co Co Mn Al Co Co Mn Al Co Co Mn Al Si Ru Ru Si Ru Ru Si Ru Ru Si Ru Ru Si Si Ru Ru Si Ru Ru Si Ru Ru Si Ru Ru Si Ru Ru Si Si Ru Ru Si Ru Ru Si Ru Ru Si Ru Ru Si Ru Ru Si Si Ru Ru", "substrate_atoms": 48, "positions_from_the_learned_potential_A": [[0.0, 1.41, 6.96], [0.0, 4.23, 6.96], [2.0, 2.82, 6.96], [2.0, 0.0, 6.96], [2.0, 4.23, 8.96], [2.0, 1.41, 8.96], [0.0, 0.0, 8.96], [0.0, 2.82, 8.96], [0.0, 1.41, 10.95], [0.0, 4.23, 10.95], [2.0, 2.82, 10.95], [2.0, 0.0, 10.95], [2.0, 4.23, 12.95], [2.0, 1.41, 12.95], [0.0, 0.0, 12.95], [0.0, 2.82, 12.95], [0.0, 1.41, 14.94], [0.0, 4.23, 14.94], [2.0, 2.82, 14.94], [2.0, 0.0, 14.94], [2.0, 4.23, 16.94], [2.0, 1.41, 16.94], [0.0, 0.0, 16.94], [0.0, 2.82, 16.94], [0.0, 7.06, 6.96], [0.0, 9.88, 6.96], [2.0, 8.47, 6.96], [2.0, 5.65, 6.96], [2.0, 9.88, 8.96], [2.0, 7.06, 8.96], [0.0, 5.65, 8.96], [0.0, 8.47, 8.96], [0.0, 7.06, 10.95], [0.0, 9.88, 10.95], [2.0, 8.47, 10.95], [2.0, 5.65, 10.95], [2.0, 9.88, 12.95], [2.0, 7.06, 12.95], [0.0, 5.65, 12.95], [0.0, 8.47, 12.95], [0.0, 7.06, 14.94], [0.0, 9.88, 14.94], [2.0, 8.47, 14.94], [2.0, 5.65, 14.94], [2.0, 9.88, 16.94], [2.0, 7.06, 16.94], [0.0, 5.65, 16.94], [0.0, 8.47, 16.94], [3.98, 0.11, 31.44], [3.99, 8.95, 31.23], [1.99, 1.94, 31.0], [3.99, 6.46, 30.28], [1.99, 4.89, 30.36], [1.99, 10.58, 30.28], [3.99, 3.31, 30.39], [1.99, 7.84, 29.97], [3.99, 1.11, 29.32], [3.99, 9.71, 29.06], [1.99, 2.86, 28.49], [3.99, 4.7, 28.39], [1.99, 0.48, 28.09], [1.99, 6.12, 28.19], [3.99, 7.43, 27.9], [1.99, 9.35, 27.81], [3.99, 2.59, 27.07], [3.99, 11.19, 26.86], [1.99, 4.53, 26.4], [3.99, 8.88, 25.92], [1.99, 7.35, 25.87], [1.99, 1.71, 25.87], [3.99, 5.82, 25.82], [1.99, 10.18, 25.34], [3.99, 3.51, 24.83], [3.99, 0.83, 24.64], [1.99, 5.33, 23.89], [3.99, 7.23, 23.82], [1.99, 2.93, 23.63], [1.99, 8.58, 23.49], [3.99, 9.96, 23.34], [1.99, 0.53, 23.29], [3.99, 5.22, 22.48], [3.99, 2.26, 22.42], [1.99, 6.95, 21.69], [3.99, 11.28, 21.34], [1.99, 9.79, 21.23], [1.99, 4.13, 21.48], [3.99, 8.12, 20.9], [1.99, 1.32, 20.82], [3.99, 5.69, 20.02], [0.0, 3.27, 20.34], [1.99, 7.96, 19.21], [3.99, 9.82, 19.08], [1.99, 5.65, 18.81], [1.99, 11.15, 18.92], [3.99, 1.31, 18.9], [2.0, 3.24, 18.99]], "relaxed_positions_A": [[0.0, 1.41, 6.96], [0.0, 4.23, 6.96], [2.0, 2.82, 6.96], [2.0, 0.0, 6.96], [2.0, 4.23, 8.96], [2.0, 1.41, 8.96], [0.0, 0.0, 8.96], [0.0, 2.82, 8.96], [0.0, 1.41, 10.95], [0.0, 4.23, 10.95], [2.0, 2.82, 10.95], [2.0, 0.0, 10.95], [2.0, 4.23, 12.93], [2.0, 1.39, 12.96], [-0.0, -0.01, 12.96], [-0.0, 2.82, 12.95], [-0.0, 1.39, 14.97], [-0.0, 4.25, 14.95], [2.0, 2.81, 14.92], [2.0, -0.02, 14.99], [2.0, 4.28, 16.79], [2.0, 1.41, 17.03], [-0.0, -0.04, 16.91], [-0.0, 2.82, 16.94], [0.0, 7.06, 6.96], [0.0, 9.88, 6.96], [2.0, 8.47, 6.96], [2.0, 5.65, 6.96], [2.0, 9.88, 8.96], [2.0, 7.06, 8.96], [0.0, 5.65, 8.96], [0.0, 8.47, 8.96], [0.0, 7.06, 10.95], [0.0, 9.88, 10.95], [2.0, 8.47, 10.95], [2.0, 5.65, 10.95], [2.0, 9.88, 12.96], [2.0, 7.07, 12.93], [-0.0, 5.65, 12.94], [-0.0, 8.47, 12.95], [-0.0, 7.08, 14.97], [-0.0, 9.84, 14.99], [2.0, 8.48, 14.95], [2.0, 5.68, 14.86], [2.0, 9.81, 17.09], [2.0, 7.07, 16.89], [-0.0, 5.65, 17.03], [-0.0, 8.44, 17.06], [3.99, 0.11, 31.48], [3.99, 8.95, 31.27], [2.0, 1.94, 31.05], [3.99, 6.46, 30.32], [1.99, 4.89, 30.4], [1.99, 10.58, 30.33], [3.99, 3.31, 30.43], [2.0, 7.84, 30.02], [3.99, 1.11, 29.37], [3.99, 9.71, 29.1], [2.0, 2.86, 28.54], [3.99, 4.7, 28.44], [1.99, 0.48, 28.13], [1.99, 6.12, 28.23], [3.99, 7.43, 27.94], [2.0, 9.35, 27.86], [3.99, 2.59, 27.12], [3.99, 11.18, 26.91], [1.99, 4.52, 26.45], [3.99, 8.88, 25.96], [1.99, 7.35, 25.91], [2.0, 1.71, 25.92], [3.99, 5.82, 25.86], [1.99, 10.18, 25.38], [3.99, 3.51, 24.88], [3.99, 0.83, 24.69], [1.99, 5.33, 23.93], [3.99, 7.23, 23.86], [1.99, 2.94, 23.67], [1.99, 8.58, 23.53], [3.99, 9.98, 23.39], [2.0, 0.53, 23.32], [3.99, 5.27, 22.48], [3.99, 2.26, 22.44], [1.99, 6.96, 21.71], [3.99, 11.29, 21.36], [1.99, 9.83, 21.3], [1.99, 4.15, 21.5], [3.99, 8.15, 20.94], [1.99, 1.38, 20.86], [3.99, 5.69, 20.01], [-0.0, 3.31, 20.36], [1.99, 7.98, 19.13], [3.99, 9.85, 19.2], [1.99, 5.69, 18.73], [1.99, 11.21, 18.92], [3.99, 1.38, 19.01], [1.99, 3.32, 18.91]], "largest_force_eV_per_A": 0.076}, "run_times": ["structure search with the learned potential PET-MAD and D3 (96 atoms): 134 s on 16 vCPUs (Intel Xeon).", "r²SCAN+rVV10 relaxation of a slab in our DFT code, 4 runs (96 atoms): 2,439 to 3,917 s each on 16 vCPUs (Intel Xeon).", "r²SCAN+rVV10 single point of a slab in our DFT code, 2 runs (96 atoms): 532 to 544 s each on 60 vCPUs (AMD EPYC, Intel Xeon).", "r²SCAN+rVV10 relaxation of a slab in our DFT code, 5 runs (48 to 96 atoms): 102 to 2,415 s each on 16 vCPUs (Intel Xeon).", "r²SCAN+rVV10 single point of a slab in our DFT code, 4 runs (48 atoms): 67 to 135 s each on 16 vCPUs (Intel Xeon).", "r²SCAN+rVV10 single point of a slab in our DFT code (96 atoms): 1,084 s on 60 vCPUs (AMD EPYC)."]}